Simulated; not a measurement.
{"formula": "Sr3In2Ga9", "space_group": "Immm", "property": "Bader charges", "method": {"name": "r²SCAN, with Bader's analysis of the density", "program": "our DFT code", "known_error": "In our tests on over 100 crystals, our DFT code's and VASP's mean charges of an element differed by 0.01 e in the median, and by about 0.3 e at most, in perchlorates, where our DFT code's match a calculation with all the electrons."}, "notes": ["Sites are numbered by element in the order of the structure's list, and are given only where an element's atoms differ by 0.05 e or more.", "A Bader charge is not an oxidation state: in a salt it's usually smaller, and in an alloy it also counts how the atoms share the space.", "Our own script averages the atoms' charges, and gives any maximum of the density on a bond between two like atoms of a non-metal or metalloid to those atoms.", "Electrons between the atoms, as in an electride, count as an atom's unless the density has a maximum there."], "values": {"mean_charges_e": {"Sr": 1.33, "In": -0.15, "Ga": -0.41}, "charges_of_unlike_sites_e": {"Ga1": -0.35, "Ga2": -0.36, "Ga3": -0.47}, "mean_basin_volumes_Å3": {"Sr": 19.3, "In": 26.1, "Ga": 22.8}}, "structure": {"cell": {"a": 4.407, "b": 10.411, "c": 13.757}, "sites": [["Sr", "2a", 0, 0, 0], ["Sr", "4i", 0, 0, 0.3175], ["In", "4h", 0, 0.216, 0.5], ["Ga", "2d", 0.5, 0, 0.5], ["Ga", "8l", 0, 0.2641, 0.158], ["Ga", "8l", 0, 0.3755, 0.3333]], "relaxed_in": "r²SCAN", "starting_structure": "a calculated one from the Alexandria database"}, "ground_state": {"method": "r²SCAN", "program": "our DFT code", "energy_above_hull_meV_per_atom": 84, "magnetic_order": "none"}, "run_times": {"this_property": ["Our DFT code, r²SCAN single point with Bader charges (14 atoms, 288 k-points): 15 s on 16 vCPUs (AMD EPYC)."]}}